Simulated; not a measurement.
{"formula": "Bi2ScO4F", "space_group": "P4/mmm", "property": "orbital make-up of the electronic states", "method": {"name": "r²SCAN, with Löwdin's projections of the states", "program": "our DFT code", "known_error": "In our tests on 61 crystals, our DFT code and VASP agreed within 0.05 eV on a centre and 1 point on a share nine times in ten, but another choice of orbitals often changes a share by 10 to 60% of itself, and typically moves a centre by 0.1 eV, or by 0.3 for an early metal's d and 0.7 for a metal's p."}, "notes": ["Our DFT code projects the states on free atoms' orbitals, made orthogonal by Löwdin's method, and our own script averages over energy, so counts and shares are approximate.", "A shell's centre is the mean energy of the middle 80% of its filled states, over all its element's atoms, and its marks are the means around their 10% and 90% points. Its count includes its share of the bonds, so a formally empty shell has one too.", "What a shell has below the lowest energy that is counted, as in the 2s bands of N, O and F, is left out, so its count can be short.", "Energies are from the valence-band top, and states are counted down to −12 eV, or −17 for Bi 6s. A shell may have gaps between its marks, so its centre is a mean and needn't be a level. Weight in a distant band can pull a mark far out, and the centre too.", "The shares of the highest filled and the lowest empty state are means over any states that are degenerate with them. Those within 0.3 eV can differ, since a flatter band nearby can outweigh that state.", "The rest of the states lies in shells that aren't named, such as most elements' outer s, or in no orbital, as between the atoms. Most metals' empty p shells aren't projected on, so their neighbours' counts and shares take in part of that weight.", "The d shell of Sc is wide enough to take in part of the neighbours' states, so its weight in the filled states can be too high.", "These states are calculated without spin–orbit coupling, which would split Bi 6p.", "The remaining notes are on the crystal's structure and ground state.", "The gap in r²SCAN is typically 20 to 30% too narrow, by our tests.", "With spin–orbit coupling a gap in r²SCAN is usually too narrow, so it needn't be nearer the real one than the gap without."], "structure": {"cell": {"a": 3.707, "c": 8.379}, "sites": [["Bi", "2g", 0, 0, 0.2918], ["Sc", "1c", 0.5, 0.5, 0], ["O", "4i", 0, 0.5, 0.1527], ["F", "1d", 0.5, 0.5, 0.5]], "relaxed_in": "r²SCAN", "starting_structure": "a calculated one from the Open Quantum Materials Database"}, "values": {"filled_shells": {"Bi 6s": {"electrons_per_atom": 1.7, "centre_eV": -8.19, "lower_mark_eV": -10.0, "upper_mark_eV": -1.3}, "Bi 6p": {"electrons_per_atom": 1.4, "centre_eV": -3.54, "lower_mark_eV": -5.3, "upper_mark_eV": -1.2}, "Sc 3d": {"electrons_per_atom": 1.1, "centre_eV": -2.93, "lower_mark_eV": -4.8, "upper_mark_eV": -1.1}, "O 2p": {"electrons_per_atom": 5.0, "centre_eV": -2.62, "lower_mark_eV": -5.3, "upper_mark_eV": -0.8}, "F 2p": {"electrons_per_atom": 5.7, "centre_eV": -2.31, "lower_mark_eV": -3.4, "upper_mark_eV": -1.6}}, "shares_within_0.3_eV_of_the_valence_band_top_percent": {"O 2p": 73, "Bi 6s": 14, "Bi 6p": 8, "F 2p": 2, "Sc 3d": 2, "the rest": 1}, "shares_within_0.3_eV_of_the_conduction_band_bottom_percent": {"Bi 6p": 62, "Bi 6s": 10, "Sc 3d": 8, "O 2p": 4, "the rest": 16}, "shares_of_the_highest_filled_state_percent": {"O 2p": 73, "Bi 6s": 17, "Bi 6p": 5, "F 2p": 2, "Sc 3d": 1, "the rest": 2}, "shares_of_the_lowest_empty_state_percent": {"Bi 6p": 66, "Bi 6s": 10, "Sc 3d": 7, "the rest": 17}}, "ground_state": {"method": "r²SCAN", "program": "our DFT code", "energy_above_hull_meV_per_atom": 64, "magnetic_order": "none"}, "run_times": {"this_property": ["Our DFT code, r²SCAN single point with density of states (8 atoms, 147 k-points, 1,575-point k-mesh for the density of states): 19 s on 4 vCPUs (AMD EPYC)."]}}